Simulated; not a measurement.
{"formula": "Sc2MgH2", "space_group": "I4/mmm", "property": "plasma frequency and Fermi velocity", "method": {"name": "r²SCAN", "program": "The DFT code and BoltzTraP2 26.3.1", "known_error": "In our tests on 28 metals, its plasma frequencies missed the measured ones by 13% in the median and were mostly too high, most of all in the magnets Fe and FeSn, at 1.7 and 2.6 times the measured."}, "notes": ["BoltzTraP2 interpolated the bands from 264 irreducible k-points. The sums over the Fermi surface are at 300 K, without spin–orbit coupling. The plasma frequency is Drude's, unscreened. All electrons are taken to have one mean free path λ, which isn't calculated. Correlations that make electrons heavier are left out."], "values": {"plasma_frequency_eV": 3.45, "rms_fermi_velocity_1e5_m_per_s": 4.48, "resistivity_times_mean_free_path_1e-16_ohm_m2": 18.7, "lowest_plasma_frequency_eV": 2.34, "highest_plasma_frequency_eV": 3.89, "resistivity_times_mean_free_path_along_best_axis_1e-16_ohm_m2": 14.5, "resistivity_times_mean_free_path_along_worst_axis_1e-16_ohm_m2": 44.1}, "structure": {"cell": {"a": 3.559, "c": 11.531}, "sites": [["Sc", "4e", 0, 0, 0.3377], ["Mg", "2a", 0, 0, 0], ["H", "4d", 0, 0.5, 0.25]], "relaxed_in": "r²SCAN", "starting_structure": "a calculated one from the Alexandria database"}, "ground_state": {"method": "r²SCAN", "program": "dft", "energy_above_hull_meV_per_atom": 0, "magnetic_order": "none"}, "notes_on_the_results": {"notes": ["The plasma frequency is 3.89 eV in the ab plane and 2.34 along c, with a root mean square of 3.45. On their own k-mesh, these sums have 0.33 states per eV and atom at the Fermi level.", "The resistivity times λ is 14.5 × 10⁻¹⁶ Ω m² in the ab plane and 44.1 along c, with a harmonic mean of 18.7."]}, "run_times": {"this_property": ["r²SCAN single point with band energies, 3 runs (5 atoms, 576 k-points): from 7 s (bands at 100 k-points) to 10 s (bands at 320 k-points) on 4 vCPUs (Intel Xeon), summing to 26 s.", "BoltzTraP2, band interpolation and Boltzmann transport, 2 runs (5 atoms): 3 s (2 bands, 100 irreducible k-points) and 4 s (3 bands, 264 irreducible k-points) on 4 vCPUs (Intel Xeon).", "Together these used 2.2 vCPU-minutes."]}}